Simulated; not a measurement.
{"material": "amorphous SiO₂/largely crystalline HfO₂ with an oxide layer of 50% Ga and 50% Y", "family": "dipole layers between amorphous silica and largely crystalline hafnia", "design": {"dopant": "Ga", "codopant": "Y", "share": 50}, "added_cations_1e14_per_cm2": {"Ga": 3.63, "Y": 3.63}, "method": "Learned potentials made this structure. NEP89 quenched the two films, and PET-MAD relaxed them, and then, with every mass set to 25 u, melted the middle of the stack at 5000 K, held it at 3200 K for 4.5 ps, cooled it to 1400 K in 9 ps and then to 100 K, and relaxed it. r²SCAN at 500 eV (PAW, Γ point, dipole correction) then relaxed it for up to 12 steps, towards 0.12 eV/Å. Atoms tagged 0 stayed where the potentials put them, and those tagged 2 moved as one body. The undoped stacks' and crystalline oxides' values were calculated beforehand in the DFT code, with the same PAW files. A threshold shift is the vacuum step of a blank, which is the same stack with a layer of HfO₂, less this stack's.", "check_against_measurements": "This method missed its check: for six elements, differences between mean shifts were 0.32 V off, where 0.25 was allowed and predicting no change gives 0.44. That supports a large change's direction, and not its size. The other quantities are unchecked. No measured shift was compared for Ga. Measured with Y alone, in other stacks: −0.14 V for 0.1 nm of its oxide, and −0.22 V for 0.7 nm (Zheng et al., IEEE Transactions on Electron Devices, 2022).", "limits": "There is no silicon channel, gate metal or fixed charge, and the layer was put at the interface by hand. The potentials have no explicit long-range electrostatics. PET-MAD's energies favour large dipoles more than r²SCAN's do, so it probably exaggerates differences between layers. The slab's free faces can set its gap. The melt's height is fixed by an assumed volume for each oxide, which the added thickness mostly repeats.", "note": "This is one small glass. Its step scatters from glass to glass by 0.6 to 1.2 V, depending on the layer, so only the mean of many is a prediction. A state's shares are as the DFT code divides it among the atoms, and another division would give other shares.", "zero_of_the_shifts": "The blank only adds HfO₂ to HfO₂, which should shift nothing, yet its vacuum step lies 0.26 ± 0.05 V from that of the stack with no layer, for an unknown cause. So the zero of these shifts is unsure by about that much, and those from the blank were mostly more negative than the measured ones. This layer's mean shift is negative from the blank and positive from the stack with no layer, so the calculation doesn't show which way it moves a threshold.", "threshold_shift_of_all_cells_V": {"mean": -0.249, "standard_error": 0.071, "cells": 126, "mean_from_the_stack_with_no_layer": 0.009}, "r2SCAN": {"vacuum_step_hafnia_less_silica_eV": -0.259, "slab_gap_eV": 3.474, "highest_filled_state_shares": {"O": 0.95, "Si": 0.0, "Hf": 0.05, "Y": 0.01, "Ga": 0.0}, "lowest_empty_state_shares": {"O": 0.48, "Si": 0.01, "Hf": 0.05, "Y": 0.02, "Ga": 0.43}, "threshold_shift_V": -0.709, "largest_force_left_eV_per_angstrom": 1.07, "dopants": {"Ga": {"effective_coordination_number": 3.7, "oxygen_bond_angstrom": 1.827, "share_of_its_oxygens_on_Si": 0.25, "share_of_its_oxygens_on_Hf": 0.5}, "Y": {"effective_coordination_number": 5.59, "oxygen_bond_angstrom": 2.294, "share_of_its_oxygens_on_Si": 0.33, "share_of_its_oxygens_on_Hf": 0.67}}, "Si_O_Si_bridges": 42, "oxygens_on_one_Si": 11, "O_O_bonds": 0}, "structure_from_the_learned_potentials": {"cell_angstrom": [10.5, 10.5, 29.0], "elements": "O O O Si O O Si O O Si Si Si O O Si Si O Si O Si O Si Si Si O O Si O Si O O O Si Si O O Si O O Si O O Si O O O O O O O O O O Si O Si Si O O Si O O O O O O O O Si O O O O Hf Hf O O O O O O O O Hf Hf O O Hf O O O Hf O O O O Hf Hf O O O O Hf O Hf O O O Hf O Hf Hf O O O O O Hf Hf Hf O O O Hf Hf O O Hf O Hf O O O Hf O Hf O O O O Hf O Hf O Y Ga O Y Ga O O O O O Ga O O O Y Y Ga O O O", "tags": "01101111001111000100001000001101110101111011110100001100111001111000101021211221222121121211111111222211122221221211122112212211122222112112221111111111111111111111", "positions_angstrom": [[9.99, 1.163, 5.383], [3.978, 1.076, 10.496], [0.886, 2.18, 12.881], [6.334, 0.602, 7.173], [10.251, 8.187, 9.333], [7.562, 5.213, 12.925], [8.622, 5.032, 11.733], [0.618, 7.813, 11.755], [8.33, 4.993, 7.876], [7.31, 4.896, 9.14], [0.05, 1.651, 9.308], [4.251, 8.457, 9.842], [7.975, 9.009, 10.366], [10.487, 2.819, 10.42], [10.016, 8.405, 7.764], [2.273, 7.023, 6.993], [2.165, 5.665, 6.095], [7.518, 7.514, 10.684], [5.89, 4.426, 8.459], [10.462, 2.546, 6.172], [2.137, 4.033, 8.164], [7.879, 7.685, 5.95], [3.6, 5.968, 11.748], [8.198, 4.75, 6.259], [9.816, 9.944, 7.263], [5.176, 10.099, 6.621], [4.969, 8.501, 6.843], [7.59, 0.715, 6.154], [5.316, 0.419, 11.174], [6.969, 6.475, 9.582], [8.616, 7.689, 7.387], [5.036, 5.411, 12.304], [10.202, 2.809, 12.039], [0.057, 7.112, 10.494], [2.608, 6.528, 8.518], [7.936, 4.235, 10.468], [9.007, 10.452, 5.938], [2.727, 6.42, 12.989], [2.948, 4.893, 10.66], [7.82, 0.066, 9.892], [2.475, 10.169, 12.128], [3.49, 7.952, 6.398], [6.236, 6.216, 13.015], [8.964, 6.595, 11.07], [9.254, 0.718, 9.659], [9.101, 5.585, 16.043], [8.546, 9.016, 5.186], [9.994, 4.446, 12.276], [6.987, 0.029, 8.538], [0.841, 7.789, 7.042], [8.214, 6.169, 5.416], [1.482, 3.083, 5.811], [5.287, 9.375, 10.702], [7.255, 10.111, 16.059], [6.249, 7.796, 6.105], [5.566, 3.624, 7.06], [2.087, 5.212, 9.328], [6.711, 7.465, 12.054], [1.394, 0.834, 9.718], [2.477, 4.132, 6.58], [10.492, 2.224, 7.755], [5.665, 6.094, 16.919], [5.258, 0.57, 12.776], [2.89, 9.309, 9.645], [4.011, 7.191, 10.759], [5.664, 2.043, 7.373], [4.088, 3.887, 6.432], [4.992, 8.235, 8.432], [2.599, 0.142, 10.546], [6.736, 4.058, 6.012], [0.609, 5.725, 9.852], [9.41, 3.754, 5.829], [3.541, 0.433, 21.8], [9.292, 0.38, 19.695], [2.129, 5.69, 22.285], [8.267, 2.674, 15.25], [3.16, 1.393, 14.519], [8.749, 2.191, 23.765], [8.751, 9.187, 23.766], [5.202, 2.161, 16.744], [1.014, 0.44, 22.0], [6.265, 3.941, 22.0], [0.692, 9.191, 23.812], [6.184, 5.456, 18.714], [10.045, 0.439, 23.392], [10.307, 2.171, 19.741], [2.165, 3.896, 18.045], [2.13, 9.19, 22.285], [5.294, 0.544, 19.215], [8.75, 5.691, 23.767], [3.577, 8.914, 14.544], [9.064, 3.884, 19.616], [7.703, 2.1, 19.973], [10.026, 3.711, 17.758], [7.601, 5.524, 20.182], [7.373, 0.333, 17.558], [3.088, 7.372, 19.547], [7.261, 2.058, 13.742], [8.793, 7.434, 21.808], [3.5, 9.188, 23.758], [8.793, 0.435, 21.809], [0.691, 2.191, 23.813], [3.272, 4.106, 19.651], [4.44, 8.577, 18.524], [1.032, 2.17, 17.852], [6.266, 0.442, 22.0], [3.54, 3.937, 21.802], [1.012, 3.94, 21.997], [4.793, 7.44, 23.387], [7.279, 7.412, 18.428], [7.381, 9.191, 22.293], [2.128, 2.191, 22.285], [7.568, 9.37, 20.104], [5.939, 2.19, 23.813], [0.849, 2.416, 15.936], [6.124, 8.977, 16.472], [6.828, 0.431, 14.798], [4.792, 0.439, 23.385], [10.045, 3.939, 23.391], [10.485, 9.274, 16.428], [2.388, 9.19, 20.164], [1.014, 7.439, 21.999], [6.266, 7.441, 22.002], [6.292, 2.142, 18.355], [4.793, 3.94, 23.386], [5.94, 5.689, 23.814], [7.522, 3.883, 17.991], [6.264, 9.274, 18.601], [4.548, 5.953, 19.653], [7.38, 2.191, 22.292], [3.498, 2.188, 23.756], [3.5, 5.691, 23.757], [0.693, 5.689, 23.812], [10.045, 7.439, 23.391], [10.196, 0.328, 17.801], [9.044, 7.495, 19.631], [3.542, 7.436, 21.8], [8.563, 9.182, 15.759], [10.102, 9.15, 20.056], [8.79, 3.938, 21.809], [7.38, 5.691, 22.294], [5.939, 9.192, 23.813], [3.314, 0.368, 19.569], [2.112, 5.692, 20.204], [4.201, 7.637, 16.23], [4.55, 2.361, 15.13], [10.009, 5.719, 19.392], [0.555, 5.922, 17.326], [1.227, 1.438, 14.497], [0.756, 10.175, 14.767], [9.88, 7.799, 17.769], [5.174, 3.593, 19.128], [2.592, 2.19, 20.138], [2.434, 0.695, 17.887], [3.733, 10.412, 13.54], [8.749, 2.192, 12.42], [5.645, 3.134, 13.976], [6.837, 0.945, 10.867], [7.559, 7.04, 16.09], [1.617, 8.198, 13.597], [8.765, 3.859, 16.433], [2.547, 6.962, 17.669], [0.846, 7.626, 15.602], [6.052, 6.815, 14.476]]}, "structure_after_r2SCAN": {"cell_angstrom": [10.5, 10.5, 29.0], "elements": "O O O Si O O Si O O Si Si Si O O Si Si O Si O Si O Si Si Si O O Si O Si O O O Si Si O O Si O O Si O O Si O O O O O O O O O O Si O Si Si O O Si O O O O O O O O Si O O O O Hf Hf O O O O O O O O Hf Hf O O Hf O O O Hf O O O O Hf Hf O O O O Hf O Hf O O O Hf O Hf Hf O O O O O Hf Hf Hf O O O Hf Hf O O Hf O Hf O O O Hf O Hf O O O O Hf O Hf O Y Ga O Y Ga O O O O O Ga O O O Y Y Ga O O O", "tags": "01101111001111000100001000001101110101111011110100001100111001111000101021211221222121121211111111222211122221221211122112212211122222112112221111111111111111111111", "positions_angstrom": [[9.99, 1.163, 5.383], [4.007, 1.087, 10.485], [0.877, 2.158, 12.81], [6.334, 0.602, 7.173], [10.254, 8.2, 9.33], [7.656, 5.246, 12.924], [8.678, 5.029, 11.708], [0.81, 7.637, 11.654], [8.33, 4.993, 7.876], [7.31, 4.896, 9.14], [0.057, 1.651, 9.295], [4.253, 8.462, 9.843], [7.993, 9.013, 10.348], [10.498, 2.843, 10.372], [10.016, 8.405, 7.764], [2.273, 7.023, 6.993], [2.165, 5.665, 6.095], [7.548, 7.514, 10.648], [5.89, 4.426, 8.459], [10.462, 2.546, 6.172], [2.137, 4.033, 8.164], [7.879, 7.685, 5.95], [3.671, 5.895, 11.685], [8.198, 4.75, 6.259], [9.816, 9.944, 7.263], [5.176, 10.099, 6.621], [4.969, 8.501, 6.843], [7.59, 0.715, 6.154], [5.315, 0.412, 11.206], [7.0, 6.484, 9.542], [8.616, 7.689, 7.387], [5.163, 5.294, 12.012], [10.209, 2.83, 11.984], [0.073, 7.061, 10.425], [2.608, 6.528, 8.518], [7.947, 4.254, 10.466], [9.007, 10.452, 5.938], [2.963, 6.282, 13.051], [2.897, 4.884, 10.639], [7.824, 0.071, 9.893], [2.498, 10.175, 12.087], [3.49, 7.952, 6.398], [6.248, 6.125, 12.862], [8.997, 6.608, 11.048], [9.258, 0.726, 9.653], [9.48, 5.234, 15.791], [8.546, 9.016, 5.186], [10.068, 4.471, 12.221], [6.987, 0.029, 8.538], [0.841, 7.789, 7.042], [8.214, 6.169, 5.416], [1.482, 3.083, 5.811], [5.278, 9.371, 10.723], [7.542, 9.72, 15.677], [6.249, 7.796, 6.105], [5.566, 3.624, 7.06], [2.06, 5.206, 9.302], [6.722, 7.439, 11.999], [1.402, 0.84, 9.7], [2.477, 4.132, 6.58], [10.492, 2.224, 7.755], [5.857, 5.766, 16.653], [5.248, 0.583, 12.806], [2.913, 9.337, 9.605], [3.975, 7.191, 10.745], [5.664, 2.043, 7.373], [4.088, 3.887, 6.432], [4.992, 8.235, 8.432], [2.62, 0.159, 10.518], [6.736, 4.058, 6.012], [0.543, 5.674, 9.726], [9.41, 3.754, 5.829], [3.705, 0.132, 21.506], [9.457, 0.114, 19.46], [2.293, 5.389, 21.991], [8.245, 2.452, 15.198], [3.092, 1.448, 14.468], [8.914, 1.89, 23.471], [8.915, 8.886, 23.472], [5.476, 1.761, 16.341], [1.178, 0.139, 21.706], [6.429, 3.64, 21.706], [0.856, 8.89, 23.518], [6.41, 5.095, 18.404], [10.209, 0.138, 23.098], [10.518, 1.88, 19.533], [2.488, 3.531, 17.693], [2.294, 8.889, 21.992], [5.529, 0.27, 18.819], [8.914, 5.39, 23.474], [3.7, 8.866, 14.416], [9.214, 3.662, 19.38], [7.891, 1.77, 19.685], [10.365, 3.562, 17.713], [7.765, 5.259, 19.91], [7.624, 0.009, 17.158], [3.376, 7.056, 19.282], [7.29, 1.893, 13.662], [8.957, 7.133, 21.514], [3.664, 8.887, 23.464], [8.957, 0.134, 21.515], [0.855, 1.89, 23.519], [3.53, 3.797, 19.35], [4.684, 8.275, 18.23], [1.216, 1.894, 17.798], [6.43, 0.141, 21.706], [3.704, 3.636, 21.508], [1.176, 3.639, 21.703], [4.957, 7.139, 23.093], [7.557, 7.105, 18.045], [7.545, 8.89, 21.999], [2.292, 1.89, 21.991], [7.733, 9.044, 19.789], [6.103, 1.889, 23.52], [0.544, 2.319, 15.815], [6.351, 8.662, 16.106], [7.358, 0.035, 14.352], [4.956, 0.138, 23.092], [10.209, 3.638, 23.097], [10.692, 9.015, 16.27], [2.634, 8.882, 19.859], [1.179, 7.138, 21.705], [6.43, 7.14, 21.708], [6.614, 1.852, 17.936], [4.957, 3.639, 23.092], [6.104, 5.389, 23.52], [7.815, 3.599, 17.765], [6.502, 8.979, 18.222], [4.812, 5.601, 19.424], [7.544, 1.89, 21.998], [3.662, 1.887, 23.462], [3.664, 5.39, 23.463], [0.857, 5.388, 23.518], [10.209, 7.138, 23.097], [10.403, 0.1, 17.586], [9.22, 7.252, 19.383], [3.706, 7.135, 21.507], [8.816, 8.698, 15.533], [10.273, 8.904, 19.854], [8.954, 3.637, 21.515], [7.544, 5.39, 22.0], [6.104, 8.891, 23.519], [3.561, 0.056, 19.252], [2.336, 5.376, 19.875], [4.376, 7.362, 15.924], [4.576, 2.366, 14.971], [10.194, 5.498, 19.264], [0.822, 5.677, 17.226], [1.165, 1.356, 14.404], [0.866, 10.072, 14.626], [10.234, 7.564, 17.629], [5.388, 3.247, 18.714], [2.761, 1.884, 19.808], [2.597, 0.414, 17.608], [3.697, 10.432, 13.556], [8.736, 2.278, 12.35], [5.719, 3.103, 13.84], [6.845, 0.919, 10.897], [7.753, 6.571, 15.778], [1.798, 8.111, 13.483], [9.509, 3.404, 16.05], [2.846, 6.595, 17.417], [1.174, 7.481, 15.446], [5.966, 6.63, 14.325]]}, "run_times": ["melt and quench of 2 cells with the learned potential PET-MAD, 64 runs (164 atoms): 1,965 to 5,488 s each on 4 vCPUs (AMD EPYC, Intel Xeon).", "r²SCAN relaxation, 127 runs (164 atoms): 103 to 983 s each on 16 vCPUs (AMD EPYC, Intel Xeon).", "HSE06 single point, 4 runs (164 atoms): 441 to 606 s each on 16 vCPUs (AMD EPYC)."]}